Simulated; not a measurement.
{"formula": "KCaHF2", "space_group": "P4/mmm", "property": "refractive index and optical absorption", "method": {"name": "r²SCAN by independent particles, moved to HSE06's gap, without excitons, local fields, phonons or spin–orbit coupling", "program": "dft", "known_error": "In our tests on 54 crystals with direct gaps over 1.2 eV, it missed the refractive index measured below the gap by 3% on average, while Abbe numbers were about a quarter too high, and absorption near the edge was often only half the measured."}, "notes": ["The onsets rest on HSE06's gap, which is too narrow in such halides, and leave out excitons, which lower a real edge and so take back part of that error. In our tests on five, that gap lay from 1.5 eV under the measured edge of absorption to 0.3 above it.", "The remaining notes are on the crystal's structure and ground state.", "The gap in r²SCAN is typically 20 to 30% too narrow, by our tests."], "structure": {"cell": {"a": 4.423, "c": 4.41}, "sites": [["K", "1a", 0, 0, 0], ["Ca", "1d", 0.5, 0.5, 0.5], ["H", "1c", 0.5, 0.5, 0], ["F", "2e", 0, 0.5, 0.5]], "relaxed_in": "r²SCAN", "starting_structure": "a calculated one from the Alexandria database"}, "values": {"refractive_index_at_long_wavelengths": 1.49, "electronic_permittivity": 2.22, "refractive_index_at_589_nm": 1.5, "refractive_index_at_589_nm_by_polarisation": {"across c": 1.5, "along c": 1.51}, "birefringence_at_long_wavelengths": 0.007, "birefringence_at_589_nm": 0.007, "abbe_number": 44, "onset_of_direct_absorption_at_1_per_μm_eV": 6.16, "onset_above_band_gap_eV": 0.5, "onset_of_direct_absorption_at_10_per_μm_eV": 6.44, "direct_absorption_at_589_nm_per_μm": 0, "efficiency_of_an_ideal_solar_cell_0.5_μm_thick_by_direct_absorption_percent": 0.0}, "ground_state": {"method": "r²SCAN", "program": "dft", "energy_above_hull_meV_per_atom": 40, "magnetic_order": "none"}, "notes_on_the_results": {"notes": ["Every transition is moved up by 0.81 eV, which makes the least direct gap 6.15 eV, as in HSE06. The band gap in HSE06 is 5.66 eV, and without phonons nothing is absorbed between the two.", "The transition across r²SCAN's least direct gap, at R, is allowed: its Kane energy 2|p|²/m is 1.13 eV, as a mean over polarisations (1.7 across c and 0.00 along c).", "Some polarisation reaches 1 per μm at 6.15 eV, and at 6.57 eV all of them do, a spread of 0.42 eV. By axis, it is first reached at 6.15 eV across c and 6.57 eV along c.", "Up to 13 eV, the mean ε₂, smoothed by 0.1 eV, has peaks of 2.9 at 7.5 eV, 1.6 at 10.0 eV, 1.8 at 11.1 eV and 1.8 at 11.7 eV."]}, "run_times": {"this_property": ["HSE06 single point with band energies (5 atoms, 54 k-points, bands at 3 k-points): 11 s on 16 vCPUs (Intel Xeon).", "r²SCAN single point with independent-particle optics (5 atoms, 200 k-points, 100-point k-mesh for the optics, 41 bands, k·p interpolation between the k-points): 18 s on 4 vCPUs (Intel Xeon).", "r²SCAN single point with independent-particle optics (5 atoms, 200 k-points, 1 k-point for the optics, 17 empty bands): 6 s on 4 vCPUs (Intel Xeon).", "Together these used 4.5 vCPU-minutes."]}}